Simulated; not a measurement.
{"formula": "Ba2PmPaS6", "space_group": "P2_1/c", "property": "effective masses", "method": {"name": "r²SCAN+rVV10 without spin–orbit coupling or phonons, as the bare bands' conductivity masses, averaged over each edge's carriers at 300 K", "program": "Our DFT code and BoltzTraP2 26.3.1"}, "notes": ["A carrier's mass is the harmonic mean over directions.", "The distance to the next band is the least at one k-point, among the states within 0.1 eV of the edge.", "A density-of-states mass gives the effective density of states at 300 K, and can lie under the conductivity mass where a band isn't parabolic.", "Real 4f levels, which are left out, can lie within the gap, and then take the place of a band edge.", "Values are capped at 50 mₑ. A heavier mass is only rough, and the interpolation's noise can make it far too light.", "In reality an actinide's 5f bands are much changed by spin–orbit coupling and by correlation, which are left out, so the figures for any edge that is made of them are only a rough guide.", "Coordinates of k are in the reciprocal axes of the conventional cell.", "The remaining notes are on the crystal's structure and ground state.", "Few compounds of Pa have been made, so a missing competing phase is likelier than usual.", "Pm is calculated as trivalent, with its 4f electrons held in the core, so their moment and levels are left out. Its PAW file is pslibrary's, regenerated with an added f projector that was set by agreement with VASP.", "The gap in r²SCAN+rVV10 is usually too narrow, but the 4f levels that are left out, above all Pr's and Tb's, can really lie inside a wide gap, and make the real one narrower still.", "With spin–orbit coupling a gap in r²SCAN+rVV10 is usually too narrow, so it needn't be nearer the real one than the gap without.", "The ground state's values with spin–orbit coupling are our DFT code's without it, plus the changes that VASP finds in r²SCAN, since our DFT code can't add it with our PAW files that hold 4f electrons in the core."], "caution": "Some of these results are doubtful; see the notes after them.", "structure": {"cell": {"a": 7.213, "b": 7.546, "c": 12.658, "beta": 124.76}, "sites": [["Ba", "4e", 0.2686, 0.0665, 0.7497], ["Pm", "2a", 0, 0, 0], ["Pa", "2d", 0.5, 0, 0.5], ["S", "4e", 0.1628, 0.0248, 0.2571], ["S", "4e", 0.2523, 0.6927, 0.048], ["S", "4e", 0.3608, 0.2074, 0.0503]], "relaxed_in": "r²SCAN+rVV10", "starting_structure": "a calculated one from the Alexandria database"}, "values": {"electron_mass_mₑ": "over 50", "electron_masses_by_direction_mₑ": {"at 10° from a": "over 50", "along b": "over 50", "at 10° from the normal to the ab plane": "over 50"}, "electron_density_of_states_mass_mₑ": 20, "effective_density_of_conduction_states_at_300_K_per_cm3": 2.3e+21, "conduction_bottom_at": "zone-boundary point k = (0.5, 0, −1)", "distance_to_the_next_conduction_band_eV": 0.0, "hole_mass_mₑ": 4.0, "hole_masses_by_direction_mₑ": {"at 14° from a": 3.4, "along b": 4.3, "at 14° from the normal to the ab plane": 4.4}, "hole_density_of_states_mass_mₑ": 9.9, "effective_density_of_valence_states_at_300_K_per_cm3": 7.8e+20, "valence_top_at": "near k = (0, 0.32, 0.11)", "distance_to_the_next_valence_band_eV": 0.0}, "ground_state": {"method": "r²SCAN+rVV10", "program": "our DFT code", "energy_above_hull_meV_per_atom": 0, "magnetic_order_without_4f_moments": "none"}, "notes_on_the_results": {"notes": ["Electrons, whose edge lies at the zone-boundary point k = (0.5, 0, −1): 51 mₑ at 10° from a, 79 along b and 97 at 10° from the normal to the ab plane, with a harmonic mean of 71. Their density-of-states mass, with all bands and valleys, is 20.1 mₑ. Two bands meet at the edge, to within 5 meV.", "HSE06 puts the valence top at zone-boundary point k = (0.5, 0, −1), so the holes' masses may differ from these.", "The remaining notes are on the crystal's structure and ground state.", "The ground state's band edges weren't searched for again with spin–orbit coupling, so its gap with that may be too wide."], "on_the_method": {"known_error": "We have no test on bands as narrow as its electrons' and holes', whose masses depend strongly on the functional, and whose real carriers often hop as small polarons."}}, "run_times": {"this_property": ["Our DFT code, r²SCAN+rVV10 single point with band energies, 6 runs (20 atoms, 24 k-points): from 14 s (bands at 160 k-points) to 93 s (bands at 320 k-points) on 16 vCPUs, summing to 5.3 min.", "Our DFT code, r²SCAN+rVV10 single point with band energies (20 atoms, 24 k-points, bands at 1 k-point): 33 s on 4 vCPUs (Intel Xeon).", "BoltzTraP2, band interpolation and Boltzmann transport (20 atoms, 21 bands, 647 irreducible k-points): 21 s on 4 vCPUs (AMD EPYC).", "Together these used 88 vCPU-minutes."]}}